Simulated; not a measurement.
{"material": "amorphous Zr₀.₇Sc₀.₃O₁.₈₅ on 4H-SiC", "family": "amorphous insulators on GaN and silicon carbide", "design": {"channel": "4H-SiC", "host": "Zr", "guest": "Sc", "share": 0.3, "nitrogen": 0}, "what": "one cell of amorphous Zr₀.₇Sc₀.₃O₁.₈₅", "formula": "Sc10Zr24O63", "method": "Quenched from the melt with the learned potential PET-MAD, which also gave the vibrations, and relaxed with its cell in r²SCAN (our DFT code). The gap with vibrations is from one snapshot, so its difference from the gap at rest is noisy. A gap is at Γ. It passes over one filled level for every 20 anions, and up to as many empty ones that are spread over fewer than ten atoms. The optical permittivity is from r²SCAN in VASP.", "check_against_measurements": {"summary": "Barriers for holes were compared with 18 photoemission values from three groups, mostly of simple oxides on GaN. A change of insulator within one group's values was 0.63 eV off, against 1.03 eV for predicting no change, but among the metal oxides alone it was hardly better than predicting no change. Barriers for electrons failed the same check (1.6 eV off, no better than no change), and oxynitrides, the interface's own dipole and the other properties are unchecked.", "properties": {"barrier for holes": {"bar": "missed, with an error in a change of 0.63 eV, where 0.5 was allowed and predicting no change gives 1.03", "least_change_taken_as_resolved": "0.65 eV"}}, "failed": {"barrier for electrons": "an error in a change of 1.63 eV, against a bar of 0.50 and 1.60 for predicting no change"}}, "known_limit": "Against 12 measured cases on GaN and SiC, ten of this method's conduction edges were within about 0.8 eV, as often high as low. MgO's was about 3 eV too low, and that of an oxide of Al and Ti 1.5 eV too high. So a change in the barrier for electrons between insulators was no better than predicting none.", "caveats": ["By our own rule, a cell is partly crystallised if its cations' strongest Bragg peak is over half a perfect crystal's. Glassy ones have 0.15 to 0.4 of it, and some lie between.", "The hybrid's gaps of these glasses can miss those of real films by about 2 eV either way. Silica's is 9.9 eV against a measured 8.9 (Afanas'ev and Stesmans, 2000), and MgO's barriers on GaN are 2.3 eV for holes and 0.1 for electrons, against a measured 1.2 and 2.8 (Supardan and colleagues, 2019)."], "quench_ps": 13.8, "partly_crystallised": false, "density_g_cm3": 4.624, "optical_permittivity_zz": 4.303, "gap_ev": {"r2scan": 4.299, "hse06": 5.413, "dielectric_dependent_pbe0": 6.008, "dielectric_dependent_pbe0_with_vibrations": 5.752}, "cations": {"Sc": {"anions_around": 5.6, "median_bond_angstrom": 2.108}, "Zr": {"anions_around": 6.375, "median_bond_angstrom": 2.13}}, "largest_force_left_ev_angstrom": 0.052, "structure_from_learned_potential": {"lattice_angstrom": [[10.945, 0.0, 0.0], [0.0, 10.945, 0.0], [0.0, 0.0, 10.945]], "sites_fractional": [["O", 0.7884, 0.0459, 0.8579], ["Zr", 0.8521, 0.1791, 0.7061], ["O", 0.7924, 0.5948, 0.389], ["O", 0.0163, 0.2165, 0.5748], ["Zr", 0.0824, 0.3126, 0.4214], ["Zr", 0.7531, 0.0046, 0.254], ["O", 0.2161, 0.4197, 0.5015], ["Zr", 0.0722, 0.6498, 0.7047], ["O", 0.527, 0.7094, 0.8345], ["O", 0.786, 0.5923, 0.138], ["Sc", 0.9169, 0.0884, 0.0024], ["O", 0.788, 0.552, 0.8267], ["O", 0.6832, 0.8676, 0.1394], ["O", 0.3312, 0.8239, 0.963], ["O", 0.8449, 0.0826, 0.4113], ["Sc", 0.7128, 0.7186, 0.2474], ["Zr", 0.2278, 0.6136, 0.4336], ["Zr", 0.2651, 0.4344, 0.6895], ["O", 0.9046, 0.7438, 0.6379], ["Zr", 0.5954, 0.3169, 0.6707], ["O", 0.7549, 0.3479, 0.2564], ["O", 0.6983, 0.8663, 0.7201], ["O", 0.211, 0.3795, 0.0478], ["Sc", 0.1337, 0.8109, 0.9485], ["O", 0.0447, 0.8725, 0.421], ["O", 0.4767, 0.2147, 0.8111], ["O", 0.5097, 0.6936, 0.0776], ["O", 0.3625, 0.9826, 0.7575], ["O", 0.1689, 0.9199, 0.1157], ["Zr", 0.8814, 0.8816, 0.7898], ["O", 0.9115, 0.0036, 0.646], ["O", 0.8565, 0.8166, 0.3041], ["Sc", 0.6037, 0.5599, 0.4762], ["O", 0.7333, 0.1294, 0.0858], ["O", 0.5989, 0.503, 0.6604], ["O", 0.9848, 0.7163, 0.8571], ["O", 0.9231, 0.9923, 0.1658], ["O", 0.7818, 0.3157, 0.6041], ["O", 0.7087, 0.2661, 0.8113], ["Zr", 0.5947, 0.8254, 0.9828], ["Zr", 0.032, 0.8546, 0.2245], ["Sc", 0.8804, 0.4716, 0.2651], ["Sc", 0.4544, 0.5559, 0.2117], ["O", 0.3922, 0.2953, 0.6085], ["O", 0.521, 0.9932, 0.9758], ["O", 0.2692, 0.2729, 0.3258], ["Zr", 0.2904, 0.8847, 0.6281], ["O", 0.0565, 0.6057, 0.5231], ["Zr", 0.8676, 0.6192, 0.9715], ["Zr", 0.6295, 0.1408, 0.9221], ["O", 0.4135, 0.9316, 0.2302], ["O", 0.9102, 0.3689, 0.4158], ["O", 0.9592, 0.2223, 0.8433], ["O", 0.4217, 0.4858, 0.0451], ["O", 0.0194, 0.7237, 0.0878], ["O", 0.544, 0.2729, 0.0224], ["O", 0.5913, 0.3461, 0.4754], ["Zr", 0.4, 0.3506, 0.4211], ["Sc", 0.466, 0.8382, 0.3713], ["O", 0.0599, 0.6595, 0.3039], ["O", 0.2786, 0.5913, 0.2454], ["O", 0.2995, 0.7782, 0.4537], ["Sc", 0.3257, 0.1475, 0.7151], ["O", 0.0028, 0.9489, 0.9139], ["O", 0.637, 0.1422, 0.3155], ["O", 0.5517, 0.6724, 0.322], ["O", 0.0691, 0.4128, 0.2492], ["Sc", 0.6158, 0.2655, 0.1864], ["Zr", 0.758, 0.2533, 0.4284], ["O", 0.0793, 0.1448, 0.343], ["O", 0.233, 0.2769, 0.8179], ["O", 0.0965, 0.4719, 0.7672], ["O", 0.2056, 0.0375, 0.5808], ["O", 0.312, 0.1588, 0.0597], ["Zr", 0.9245, 0.715, 0.4523], ["O", 0.6406, 0.7146, 0.557], ["Zr", 0.0705, 0.3422, 0.9203], ["O", 0.2558, 0.6136, 0.6431], ["Zr", 0.028, 0.0462, 0.4934], ["O", 0.6594, 0.1226, 0.606], ["O", 0.4653, 0.9226, 0.5422], ["O", 0.7615, 0.7748, 0.9164], ["O", 0.4921, 0.3841, 0.2591], ["Zr", 0.3871, 0.6324, 0.9385], ["Zr", 0.3456, 0.9735, 0.0744], ["Zr", 0.674, 0.6663, 0.7338], ["Zr", 0.1283, 0.5608, 0.1356], ["O", 0.1616, 0.8094, 0.7418], ["Sc", 0.1768, 0.235, 0.1704], ["O", 0.9869, 0.4803, 0.0188], ["O", 0.3844, 0.472, 0.8231], ["O", 0.2045, 0.6263, 0.9736], ["O", 0.6497, 0.8992, 0.3832], ["Zr", 0.378, 0.3241, 0.9584], ["O", 0.4118, 0.5318, 0.4437], ["Zr", 0.6421, 0.9445, 0.5649], ["O", 0.0355, 0.215, 0.0588]]}, "structure_after_r2scan": {"lattice_angstrom": [[10.949, 0.164, 0.429], [0.164, 10.824, 0.162], [0.429, 0.162, 11.073]], "sites_fractional": [["O", 0.8044, 0.0496, 0.86], ["Zr", 0.8767, 0.1848, 0.7188], ["O", 0.7871, 0.5839, 0.3718], ["O", 0.0171, 0.2183, 0.5799], ["Zr", 0.0833, 0.3195, 0.4303], ["Zr", 0.7419, 1.0, 0.255], ["O", 0.2103, 0.4267, 0.5095], ["Zr", 0.0441, 0.6395, 0.7002], ["O", 0.5625, 0.6951, 0.845], ["O", 0.7761, 0.5852, 0.1252], ["Sc", 0.927, 0.0922, 0.0079], ["O", 0.8444, 0.5563, 0.8116], ["O", 0.6826, 0.8677, 0.1347], ["O", 0.3296, 0.8318, 0.9424], ["O", 0.8371, 0.0742, 0.3996], ["Sc", 0.7114, 0.7114, 0.2387], ["Zr", 0.2093, 0.6192, 0.4331], ["Zr", 0.2751, 0.4497, 0.6907], ["O", 0.8827, 0.7423, 0.6562], ["Zr", 0.599, 0.3144, 0.6678], ["O", 0.7791, 0.3336, 0.2345], ["O", 0.6833, 0.8712, 0.7295], ["O", 0.2207, 0.3825, 0.0571], ["Sc", 0.1392, 0.8133, 0.9623], ["O", 0.0103, 0.8644, 0.4217], ["O", 0.4894, 0.2286, 0.8228], ["O", 0.5016, 0.7146, 0.0745], ["O", 0.3018, 0.9874, 0.7391], ["O", 0.1705, 0.9085, 0.1221], ["Zr", 0.9076, 0.887, 0.789], ["O", 0.911, 0.0133, 0.6457], ["O", 0.8363, 0.8134, 0.307], ["Sc", 0.6054, 0.5592, 0.4793], ["O", 0.7358, 0.1315, 0.0824], ["O", 0.63, 0.5032, 0.6606], ["O", 0.0152, 0.7164, 0.8665], ["O", 0.9185, 0.9893, 0.1663], ["O", 0.7569, 0.2343, 0.5929], ["O", 0.7169, 0.2736, 0.8064], ["Zr", 0.6149, 0.8286, 0.9714], ["Zr", 0.0226, 0.8466, 0.2299], ["Sc", 0.8863, 0.4643, 0.2544], ["Sc", 0.4611, 0.5667, 0.2006], ["O", 0.397, 0.3099, 0.6131], ["O", 0.5278, 0.9945, 0.9626], ["O", 0.2735, 0.2792, 0.3372], ["Zr", 0.2553, 0.8776, 0.6128], ["O", 0.0239, 0.6012, 0.5191], ["Zr", 0.8888, 0.6172, 0.9734], ["Zr", 0.6399, 0.1461, 0.9261], ["O", 0.4107, 0.9343, 0.2245], ["O", 0.9016, 0.3673, 0.4178], ["O", 0.9647, 0.2363, 0.8597], ["O", 0.436, 0.4932, 0.0399], ["O", 0.008, 0.7211, 0.0953], ["O", 0.5426, 0.2708, 0.0308], ["O", 0.6015, 0.3598, 0.4757], ["Zr", 0.401, 0.3617, 0.4246], ["Sc", 0.4547, 0.8386, 0.3697], ["O", 0.0745, 0.6619, 0.2994], ["O", 0.2869, 0.5645, 0.2611], ["O", 0.2798, 0.7818, 0.4316], ["Sc", 0.3708, 0.1469, 0.7193], ["O", 0.0169, 0.9533, 0.9124], ["O", 0.6327, 0.1537, 0.3129], ["O", 0.5469, 0.6742, 0.3238], ["O", 0.0743, 0.4088, 0.2562], ["Sc", 0.6259, 0.2763, 0.1806], ["Zr", 0.7614, 0.247, 0.41], ["O", 0.0736, 0.1578, 0.3408], ["O", 0.2515, 0.2863, 0.8264], ["O", 0.1025, 0.4708, 0.7757], ["O", 0.1959, 0.0172, 0.5179], ["O", 0.317, 0.156, 0.0649], ["Zr", 0.882, 0.7145, 0.4645], ["O", 0.6944, 0.713, 0.5452], ["Zr", 0.0873, 0.3387, 0.9302], ["O", 0.229, 0.6343, 0.6375], ["Zr", 0.0212, 0.0397, 0.4829], ["O", 0.5418, 0.1031, 0.6262], ["O", 0.4493, 0.8547, 0.5629], ["O", 0.7867, 0.7748, 0.9111], ["O", 0.508, 0.4016, 0.2671], ["Zr", 0.4003, 0.6446, 0.9341], ["Zr", 0.3484, 0.9708, 0.0715], ["Zr", 0.7115, 0.6643, 0.7289], ["Zr", 0.1401, 0.5579, 0.1458], ["O", 0.0891, 0.8323, 0.688], ["Sc", 0.1805, 0.2348, 0.1846], ["O", 0.998, 0.4774, 0.0396], ["O", 0.3855, 0.4914, 0.819], ["O", 0.2178, 0.633, 0.9924], ["O", 0.6224, 0.9168, 0.393], ["Zr", 0.3851, 0.3332, 0.9609], ["O", 0.4128, 0.5358, 0.4801], ["Zr", 0.6038, 0.9346, 0.5814], ["O", 0.0529, 0.2064, 0.0649]]}, "run_times": ["r²SCAN and HSE06 on the channel's crystal in our DFT code (8 atoms): 8 s on 16 vCPUs (Intel Xeon).", "melt, quench and vibrations of the glass with PET-MAD, 6 runs (97 atoms): 780 to 2,124 s each on 4 vCPUs (AMD EPYC, Intel Xeon).", "r²SCAN relaxation of the glass in our DFT code, 6 runs (97 atoms): 97 to 454 s each on 16 vCPUs (Intel Xeon).", "levels of the glass in our DFT code, once with HSE06 and twice with dielectric-dependent PBE0, 6 runs (97 atoms): 196 to 343 s each on 16 vCPUs (AMD EPYC, Intel Xeon).", "melt and quench of the insulator on the channel with PET-MAD, 10 runs (274 atoms): 585 to 1,461 s each on 16 vCPUs (AMD EPYC, Intel Xeon).", "r²SCAN relaxation of the stack in our DFT code, 10 runs (370 atoms): 207 to 646 s each on 16 vCPUs (AMD EPYC, Intel Xeon)."]}